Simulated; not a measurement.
{"interface": "Ru(0001) under a silica sheet that faces it with 2 metal-bound oxygens and 2 hydroxyl groups", "series": ["Ru(0001) under sheets of methylated silica", "Metals under a silica sheet that faces them with 2 metal-bound oxygens and 2 hydroxyl groups"], "model": "One (111) layer of cristobalite, Si8O12 in a cell, with four methyl groups on its far side, stands for a low-k film. It takes the lattice of a slab of four metal layers, of which two are held. A real film is amorphous, porous and thicker, and a deposited metal can react with it.", "method": "Plane-wave PAW calculations in the DFT code, at 0 K and with no zero-point energy, in a cell 30 Å high with a dipole correction, and a smooth cutoff centred on 570 eV. The structures were relaxed in r²SCAN+rVV10, with 3×3 k-points and 0.25 eV of Gaussian smearing. The values are single points on those, at that lattice. The functionals have 4×4 or 5×5 k-points and 0.2 eV of Gaussian smearing, extrapolated to none, and a search for lower electronic states. The RPA is on PBEsol's orbitals, without spin, on 3×3 k-points with 0.1 eV of Fermi–Dirac smearing and a screening cutoff of 200 eV. H2 has a box of its own, about 11 Å wide, and in the RPA only Γ, with fixed occupations.", "search": "The learned potential PET-MAD and D3 relaxed 96 random starts of the sheet on the metal, and 48 of the free one. r²SCAN+rVV10 then relaxed 5 and 3 of the low forms in which the sheet stayed whole, and the lowest of each counts. No reaction of the groups was searched for.", "known_errors": "With 2×2 k-points, or a screening cutoff of 150 eV, the RPA's values moved by up to 0.014 J/m² (4%) in three cases on Ru, and by up to 0.026 (14%) in two on Cu. Finer runs than ours didn't finish. With a methylated sheet raised by 4.5 Å, on Ru and on Cu, it gave within 0.003 J/m² of zero. In five cases another random search moved r²SCAN+rVV10's value by under 1% in four, and by 0.04 J/m² (14%) in one. One sheet lacks the dispersion of a thicker film's deeper layers, so its works are probably low.", "lab_check": "This sort has had no lab check, as a brief search found no measured work of adhesion on a low-k film. The nearest value that we have, compared after ours were known, is 0.8 J/m² for solid Cu on SiO2 at 500 °C (Furuya 1995, doi:10.1063/1.360604, from its abstract). For Cu under the hydroxylated sheet the RPA is 82% below that, and r²SCAN+rVV10 63%, though that silica's surface groups are unknown to us.", "doubts": ["Some of these results are doubtful; see the notes after them."], "result": {"quantity": "the energy gained when the hydroxylated sheet binds to the metal and releases H2, in J/m²", "about": "It's against the bare metal and the free sheet with all its hydroxyls, each relaxed on that lattice, with the lost hydrogen as H2. So it's a reaction's energy, and not the work of breaking the bonds.", "values": {"r²SCAN+rVV10": 0.581, "r²SCAN": 0.281, "rev-vdW-DF2": 0.422, "RPBE+D4": 0.606, "RPA": 0.338}}, "r²SCAN+rVV10": {"area_A2": 81.9, "shortest_distance_to_the_metal_A": {"H": 2.55, "O": 2.15, "Si": 3.25}, "work_function_eV": {"bare": 5.14, "covered, which includes the sheet's own dipole": 3.19}, "free_sheets_vacuum_level_on_its_far_side_less_its_near_sides_eV": -1.22, "bader_charge_of_the_sheet_e": -1.34}, "structure": {"about": "Relaxed in r²SCAN+rVV10, in Å.", "cell": [[9.439, 2.336, 0.0], [-6.742, 7.007, 0.0], [0.0, 0.0, 30.0]], "atoms": ["Ru -1.348 -0.778 7.500", "Ru -2.697 0.000 9.626", "Ru -1.350 -0.778 11.763", "Ru -2.670 -0.039 13.800", "Ru -2.697 1.557 7.500", "Ru -4.045 2.336 9.626", "Ru -2.697 1.548 11.745", "Ru -4.006 2.359 13.777", "Ru -4.045 3.893 7.500", "Ru -5.394 4.671 9.626", "Ru -4.051 3.893 11.731", "Ru -5.411 4.712 13.797", "Ru -5.394 6.228 7.500", "Ru -6.742 7.007 9.626", "Ru -5.390 6.229 11.759", "Ru -6.759 6.976 13.793", "Ru 0.000 1.557 7.500", "Ru -1.348 2.336 9.626", "Ru -0.005 1.556 11.774", "Ru -1.375 2.345 13.801", "Ru -1.348 3.893 7.500", "Ru -2.697 4.671 9.626", "Ru -1.336 3.901 11.743", "Ru -2.701 4.651 13.787", "Ru -2.697 6.228 7.500", "Ru -4.045 7.007 9.626", "Ru -2.700 6.236 11.755", "Ru -4.040 6.982 13.781", "Ru 2.697 1.557 7.500", "Ru 1.348 2.336 9.626", "Ru 2.697 1.559 11.772", "Ru 1.312 2.301 13.830", "Ru 1.348 3.893 7.500", "Ru 0.000 4.671 9.626", "Ru 1.346 3.890 11.779", "Ru 0.005 4.701 13.804", "Ru 0.000 6.228 7.500", "Ru -1.348 7.007 9.626", "Ru -0.004 6.222 11.759", "Ru -1.335 6.990 13.806", "Ru 5.394 1.557 7.500", "Ru 4.045 2.336 9.626", "Ru 5.396 1.556 11.767", "Ru 4.065 2.315 13.834", "Ru 4.045 3.893 7.500", "Ru 2.697 4.671 9.626", "Ru 4.041 3.887 11.778", "Ru 2.682 4.707 13.821", "Ru 2.697 6.228 7.500", "Ru 1.348 7.007 9.626", "Ru 2.696 6.230 11.760", "Ru 1.341 7.027 13.792", "Si -3.130 3.755 16.887", "Si -2.345 1.240 18.052", "O -3.343 2.522 17.931", "O -4.517 4.580 16.773", "O -1.987 4.673 17.547", "O -2.751 3.191 15.425", "C -2.095 0.754 19.812", "H -3.039 0.449 20.268", "H -1.402 -0.088 19.884", "H -1.678 1.581 20.390", "Si 0.637 1.265 17.301", "Si 1.141 -1.745 17.766", "O 0.716 -0.329 17.105", "O -0.916 1.676 17.384", "O 1.442 1.653 18.660", "O 1.385 2.079 16.087", "C 1.832 -1.525 19.461", "H 2.713 -0.880 19.430", "H 1.107 -1.067 20.137", "H 2.129 -2.491 19.876", "Si -7.396 2.844 17.316", "Si -6.747 0.285 19.082", "O -7.066 1.769 18.485", "O -8.971 2.969 16.969", "O -6.915 4.305 17.808", "O -6.553 2.337 16.011", "H -6.026 1.480 16.120", "C -6.634 0.371 20.912", "H -6.442 -0.617 21.335", "H -5.823 1.035 21.218", "H -7.562 0.751 21.343", "Si -4.529 -0.609 17.106", "Si -3.611 -3.478 17.649", "O -4.266 -2.197 16.875", "O -5.343 -0.336 18.512", "O -3.041 0.037 17.211", "O -5.487 0.028 15.980", "H -7.044 -0.247 16.128", "C -3.282 -3.055 19.416", "H -2.919 -3.931 19.960", "H -2.520 -2.277 19.488", "H -4.184 -2.691 19.912"]}, "notes_on_the_results": {"doubts": ["In RPBE+D4 the DFT code warned of dispersion_reference_change.", "In RPA the DFT code warned of large_rpa_mesh_correction."]}, "run_times": ["r²SCAN+rVV10 relaxation of a bulk crystal, in the DFT code (2 atoms): 13 s on 8 vCPUs (AMD EPYC).", "r²SCAN+rVV10 relaxation, in the DFT code, 9 runs (2 to 94 atoms): 8 to 47 s each on one H200.", "relaxations with the learned potential PET-MAD and D3, and not DFT, 2 runs (44 to 94 atoms): 244 to 573 s each on 16 vCPUs (AMD EPYC).", "r²SCAN+rVV10 relaxation, in the DFT code (94 atoms): 21 s on one H100.", "r²SCAN+rVV10 single point, in the DFT code, 5 runs (2 to 94 atoms): 8 to 54 s each on one H200.", "r²SCAN single point, in the DFT code, 4 runs (2 to 94 atoms): 9 to 44 s each on one H200.", "rev-vdW-DF2 single point, in the DFT code, 4 runs (2 to 94 atoms): 10 to 32 s each on one H200.", "RPBE+D4 single point, in the DFT code, 3 runs (2 to 94 atoms): 10 to 27 s each on one H200.", "RPBE+D4 single point, in the DFT code (44 atoms): 11 s on one H100.", "RPA@PBEsol single point, in the DFT code, 4 runs (2 to 94 atoms): 9 to 427 s each on one H200."]}